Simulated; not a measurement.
{"formula": "Bi2O3", "space_group": "P2_1/c", "property": "relaxed structure and ground state", "method": {"name": "AM05", "program": "VASP 6.6.1", "in_general": "The crystal is relaxed with density functional theory in VASP, a plane-wave PAW code, using AM05, a GGA functional, with spin. DFT starts from a learned potential's guess (PET-MAD or PET-OMat) where that lies near the starting structure, and from the starting structure too where the guess goes far. A few collinear magnetic orders are tried wherever a moment survives, and the relaxation keeps the starting symmetry unless such an order lowers it. All this is at 0 K, for perfectly ordered crystals, without zero-point energy, spin–orbit coupling, a Hubbard U or long-range dispersion forces. VASP gives the energies, forces and stresses, and our own optimiser moves the atoms and the cell, with the stress corrected for the finite cutoff.", "caveats": ["Spin–orbit coupling, which is left out, may narrow this gap. In our tests on 266 insulators with bismuth, pooled over methods from PBE and r²SCAN to hybrids and G₀W₀, it took 0.45 eV off the gap in the median, and up to 1.7."]}, "structure": {"cell": {"a": 5.858, "b": 8.211, "c": 7.468, "beta": 112.52}, "sites": [["Bi", "4e", 0.0232, 0.1837, 0.366], ["Bi", "4e", 0.4592, 0.5408, 0.7234], ["O", "4e", 0.2309, 0.5305, 0.9883], ["O", "4e", 0.2647, 0.5508, 0.3749], ["O", "4e", 0.278, 0.2012, 0.2085]], "relaxed_in": "AM05", "starting_structure": "a measured one from the Crystallography Open Database", "before_relaxation": {"space_group": "P2_1/c", "cell": {"a": 5.844, "b": 8.157, "c": 7.503, "beta": 112.97}, "sites": [["Bi", "4e", 0.0227, 0.1837, 0.3615], ["Bi", "4e", 0.4599, 0.5426, 0.7238], ["O", "4e", 0.232, 0.5283, 0.9894], ["O", "4e", 0.2649, 0.5477, 0.3728], ["O", "4e", 0.2771, 0.1957, 0.2074]]}}, "values": {"volume_Å3_per_atom": 16.59, "density_g_per_cm3": 9.33, "band_gap_eV": 2.29, "least_direct_gap_eV": 2.52, "magnetic_order": "none"}, "measured": ["Measured at an unlisted temperature: a = 5.844 Å, b = 8.157 Å, c = 7.503 Å and β = 112.97° (Ivanov et al., Powder Diffraction 16, 227, 2001; COD 1526458). The relaxed volume is 0.8% larger. In the measured cell, the relaxed fractional coordinates put every atom within 0.05 Å of its measured place."], "notes_on_the_results": {"notes": ["Relaxed Bi₂O₃: space group P2_1/c, 20 atoms in the primitive cell, 16.59 Å³ per atom, 9.33 g/cm³", "Neighbours: Bi1 has 5 O at 2.13 to 2.60 Å. Bi2 has 6 O at 2.15 to 2.78 Å. O1 has 4 Bi at 2.13 to 2.78 Å. O2 has 3 Bi (1 at 2.15, 1 at 2.22 and 1 at 2.41 Å). O3 has 4 Bi (2 at 2.23, 1 at 2.55 and 1 at 2.60 Å, the nearest two 109° apart). The shortest Bi–Bi distance is 3.48 Å.", "Elemental O couldn't be calculated in AM05, so there is no formation energy.", "Magnetism: no moments survive from a start with parallel spins.", "Band gap (AM05): 2.29 eV, indirect, from a point near k = (0.14, 0, −0.51) to Γ. The least direct gap is 2.52 eV, at a point near k = (0.29, 0, 0.29). Spin–orbit coupling, which is left out, may narrow this gap. In our tests on 266 insulators with bismuth, pooled over methods from PBE and r²SCAN to hybrids and G₀W₀, it took 0.45 eV off the gap in the median, and up to 1.7. Here k is in the reciprocal axes of the conventional cell."]}, "run_times": {"this_calculation": ["VASP, AM05 single point, 2 runs (20 atoms): 80 s (60 k-points) and 90 s (20 k-points, spin-polarised, light settings) on 32 vCPUs.", "The learned potential PET-OMat, finite-difference Hessian to precondition DFT's relaxation (20 atoms): 9 s on 4 vCPUs (AMD EPYC).", "VASP, AM05 relaxation (20 atoms, 20 k-points, 3 steps): 2.3 min on 32 vCPUs (Intel Xeon).", "VASP, AM05 single point with band energies (20 atoms, 36 k-points, bands at 115 k-points): 8.2 min on 32 vCPUs (Intel Xeon).", "Together these used 7.1 vCPU-hours."]}}